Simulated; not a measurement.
{"formula": "RbPuSnBr6", "space_group": "P1", "property": "effective masses", "method": {"name": "r²SCAN+rVV10 without spin–orbit coupling or phonons, as the bare bands' conductivity masses, averaged over each edge's carriers at 300 K", "program": "The DFT code and BoltzTraP2 26.3.1"}, "notes": ["A carrier's mass is the harmonic mean over directions.", "The distance to the next band is the least at one k-point, among the states within 0.1 eV of the edge.", "A density-of-states mass is that of one band with both spins which would hold as many carriers.", "The moments are held in their order, which a real crystal may have lost at 300 K. Another order, even of nearly the same energy, can halve or double a heavy mass.", "Values are capped at 50 mₑ. A heavier mass is only rough, and the interpolation's noise can make it far too light.", "In reality an actinide's 5f bands are much changed by spin–orbit coupling and by correlation, which are left out, so the figures for any edge that is made of them are only a rough guide.", "Coordinates of k are in the reciprocal axes of the conventional cell.", "The remaining notes are on the crystal's structure and ground state.", "The crystal's structure is within 0.1 Å of space group P3.", "A partly filled 5f shell has several states in r²SCAN, and a calculation can end in one that is up to 0.1 eV per atom above the lowest, with another gap and another ranking of the magnetic orders. An order of the 5f electrons can distort a crystal far more here than it really does: in our tests it strained a cubic one by 3.5%.", "r²SCAN puts the filled 5f levels of plutonium too high and the empty ones too low, so the real gap may be much wider than r²SCAN's, as it was by 1.5 to 2 eV in our tests of three dioxides.", "With spin–orbit coupling a gap in r²SCAN+rVV10 is usually too narrow, so it needn't be nearer the real one than the gap without.", "r²SCAN+rVV10 can choose the wrong magnetic order, or give one to a crystal that really has none."], "caution": "Some of these results are doubtful; see the notes after them.", "values": {"electron_mass_mₑ": "over 50", "electron_masses_by_direction_mₑ": {"at 7° from [1−11]": 27, "at 10° from [1−1−1]": "over 50", "at 25° from [111]": "over 50"}, "electron_density_of_states_mass_mₑ": 15, "effective_density_of_conduction_states_at_300_K_per_cm3": 1.4e+21, "conduction_bottom_at": "zone-boundary point k = (0, 0.5, −0.5)", "distance_to_the_next_conduction_band_of_its_spin_eV": 0.04, "distance_to_the_conduction_bottom_of_the_other_spin_eV": 1.47, "hole_mass_mₑ": "over 50", "hole_masses_by_direction_mₑ": {"at 7° from a": "over 50", "at 9° from b": "over 50", "at 5° from the normal to the ab plane": "over 50"}, "hole_density_of_states_mass_mₑ": 23, "effective_density_of_valence_states_at_300_K_per_cm3": 2.7e+21, "valence_top_at": "zone-boundary point k = (0, 0, 0.5)", "distance_to_the_next_valence_band_of_its_spin_eV": 0.16, "distance_to_the_valence_top_of_the_other_spin_eV": 1.04}, "structure": {"cell": {"a": 5.944, "b": 7.678, "c": 7.706, "alpha": 119.76, "beta": 90.06, "gamma": 90.11}, "sites": [["Rb", "1a", 0, 0, 0], ["Pu", "1a", 0.7024, 0.3334, 0.6667], ["Sn", "1a", 0.6699, 0.6666, 0.3318], ["Br", "1a", 0.4889, 0.2634, 0.9563], ["Br", "1a", 0.4898, 0.693, 0.7363], ["Br", "1a", 0.4918, 0.0382, 0.3045], ["Br", "1a", 0.9829, 0.9827, 0.559], ["Br", "1a", 0.9837, 0.4382, 0.4236], ["Br", "1a", 0.9855, 0.5754, 0.0186]], "relaxed_in": "r²SCAN+rVV10", "starting_structure": "a calculated one from the Alexandria database"}, "ground_state": {"method": "r²SCAN+rVV10", "program": "dft", "energy_above_hull_meV_per_atom": 37, "magnetic_order": "ferromagnetic", "kind_of_order_is_decided_in_this_method": false}, "notes_on_the_results": {"notes": ["Electrons, whose edge lies at the zone-boundary point k = (0, 0.5, −0.5): 27.2 mₑ at 7° from [1−11], 62 at 10° from [1−1−1] and 340 at 25° from [111], with a harmonic mean of 54. Their density-of-states mass, that of one band with both spins which would hold as many carriers as all their valleys do, is 14.9 mₑ. At the edge's own wavevector, the next band of its spin lies 0.10 eV higher. Among the states within 0.1 eV of the edge, that vertical distance falls to about 0.04 eV. The other spin's edge lies about 1.47 eV higher.", "The valence band comes within 0.02 eV of its top at the zone-boundary point k = (0, 0.5, −0.5) too.", "Holes, whose edge lies at the zone-boundary point k = (0, 0, 0.5): 710 mₑ at 7° from a, 1500 at 9° from b and 3400 at 5° from the normal to the ab plane, with a harmonic mean of 1300. Their band comes within 0.02 eV of that edge at the zone-boundary point k = (0, 0.5, −0.5), where the gap counts as direct. Their density-of-states mass, that of one band with both spins which would hold as many carriers as all their valleys do, is 22.5 mₑ. At the edge's own wavevector, the next band of its spin lies 0.22 eV lower. Among the states within 0.1 eV of the edge, that vertical distance falls to about 0.16 eV. The other spin's edge lies about 1.04 eV lower.", "HSE06 puts the conduction bottom at zone-boundary point k = (0.5, 0, −0.5), so the electrons' masses may differ from these.", "HSE06 puts the valence top at zone-boundary point k = (0.5, 0, 0), so the holes' masses may differ from these.", "The gap of these bands, 1.05 eV, is well under HSE06's, 3.21, so their edges may be other states than the real ones, or have other shapes.", "The remaining notes are on the crystal's structure and ground state.", "The crystal's relaxation began in space group C2 with 9 atoms in the primitive cell, and didn't keep that symmetry.", "The ground state's moments on plutonium are the spins alone, without the orbital moments that spin–orbit coupling brings. The real moments on plutonium, and their order, may be quite different, or they may vanish.", "The magnetic order is undecided, since the lowest states are too close to rank with confidence."], "on_the_method": {"known_error": "We have no test on magnets or on bands as narrow as its electrons' and holes', whose masses depend strongly on the functional, and whose real carriers often hop as small polarons."}}, "run_times": {"this_property": ["r²SCAN+rVV10 single point with band energies, 5 runs (9 atoms, 150 k-points, spin-polarised): from 2.9 min (bands at 40 k-points) to 4.5 min (bands at 320 k-points) on 16 vCPUs (Intel Xeon), summing to 18 min.", "BoltzTraP2, band interpolation and Boltzmann transport (9 atoms, 5 bands, 106 irreducible k-points): 4 s on 4 vCPUs (Intel Xeon).", "Together these used 4.9 vCPU-hours."]}}